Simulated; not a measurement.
{"formula": "Ag2CdSiTeSe3", "space_group": "Cm", "property": "spin–orbit splittings at the band edges", "method": {"name": "r²SCAN with spin–orbit coupling", "program": "dft", "known_error": "In our tests on 11 semiconductors with no atom heavier than tellurium, r²SCAN's split-off energies were typically 5% under the measured ones (in Carrier and Wei, arXiv:cond-mat/0403409), while its gaps are usually too narrow, and its spin splittings have had only one test against measurement (Sakano et al., arXiv:1205.3005)."}, "notes": ["The bands, and so the gap, were made self-consistent with spin–orbit coupling, with no atom moved.", "Coordinates of k are in the reciprocal axes of the conventional cell.", "The remaining notes are on the crystal's structure and ground state.", "r²SCAN+rVV10 puts Cu's and Ag's filled d levels too high, so such a compound's gap is typically 0.6 to 1.1 eV too narrow, and can close."], "caution": "Some of these results are doubtful; see the notes after them.", "structure": {"cell": {"a": 8.453, "b": 8.272, "c": 7.328, "beta": 124.04}, "sites": [["Ag", "4b", 0, 0.2284, 0], ["Cd", "2a", 0.4725, 0, 0.4823], ["Si", "2a", 0.965, 0, 0.4795], ["Te", "2a", 0.3234, 0, 0.7419], ["Se", "2a", 0.8543, 0, 0.7006], ["Se", "4b", 0.3675, 0.2787, 0.2518]], "relaxed_in": "r²SCAN+rVV10", "starting_structure": "a calculated one from the Open Quantum Materials Database"}, "values": {"r²SCAN_gap_without_the_coupling_eV": 0.7, "r²SCAN_gap_with_the_coupling_eV": 0.69, "valence_top_at": "near k = (0.88, 0, −0.25)", "conduction_bottom_at": "Γ", "valence_spin_splitting_meV": 27, "conduction_spin_splitting_meV": 0, "conduction_spin_splitting_coefficient_α_eV_Å": 0.34}, "ground_state": {"method": "r²SCAN+rVV10", "program": "dft", "energy_above_hull_meV_per_atom": 62, "magnetic_order": "none"}, "notes_on_the_results": {"notes": ["r²SCAN's gap with the coupling, 0.69 eV, is well under HSE06's with spin–orbit coupling, 1.19, which can make the spin splittings many times too large.", "Without the coupling, neither edge is a threefold level that lies clear of the other bands, so no split-off energy is given.", "Spins at the valence edge: the band's two branches lie 27 meV apart, with their spins along [0 1 0]. The edge is a valley away from the k-points at which time reversal makes them meet, so it has no linear coefficient. Of such points the band comes nearest to the edge at Γ, 19 meV lower, near which its branches part by 2αk, with α of 0.16 eV Å along [2 0 −1], 0.12 along [0 1 0], and next to nothing at right angles to both.", "Spins at the conduction edge: the band's two branches lie within 1 meV of each other. Near Γ they part by 2αk, with a linear coefficient α of 0.34 eV Å along [2 0 −1], 0.22 along [0 1 0], and next to nothing at right angles to both. The spins circle round the point at right angles to k, in Rashba's pattern. Their component along any one axis makes up at most 71% of their squared length, with each direction of k weighted by its splitting squared. By the same measure, Rashba's pattern makes up 94%."]}, "run_times": {"this_property": ["r²SCAN single point, 2 runs (8 atoms): 11 s (45 k-points) and 22 s (180 k-points) on 4 vCPUs (AMD EPYC).", "r²SCAN single point with band energies (8 atoms, 120 k-points, bands at 195 k-points): 22 s on 16 vCPUs (AMD EPYC).", "r²SCAN single point with band energies, 2 runs (8 atoms, 120 k-points, bands at 15 k-points): 28 to 32 s each on 4 vCPUs (Intel Xeon).", "r²SCAN+SOC single point with band energies (8 atoms, 75 k-points, with a search for the band edges over many further k-points): 27 s on 16 vCPUs (AMD EPYC).", "Together these used 19 vCPU-minutes."]}}